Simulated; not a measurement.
{"formula": "Na2CaZrSi2O7F2", "space_group": "P2_1/c", "property": "point defect", "of": {"defect": "O vacancy", "site": ["O", "4e", 0.1343, 0.5194, 0.226]}, "method": {"name": "r²SCAN supercell at one k-point, searched from several starting structures in PBEsol, corrected for its size, and set against HSE06's band edges", "program": "VASP 6.6.1, with our DFT code for the band edges and the permittivity, and pydefect 0.10.1 for the correction", "known_error": "Seven anion vacancies' levels were 0.6 eV from measured ones on average; formation energies were 0.5 eV off for Schottky and Frenkel pairs, nearly all in halides, and a like calculation of neutral oxygen vacancies was 0.8 eV off."}, "notes": ["The remaining notes are on the crystal's structure and ground state.", "The gap in r²SCAN is typically 20 to 30% too narrow, by our tests."], "caution": "Some of these results are doubtful; see the notes after them.", "structure": {"cell": {"a": 7.276, "b": 10.495, "c": 10.018, "beta": 89.93}, "sites": [["Na", "4e", 0.1139, 0.0743, 0.1182], ["Na", "4e", 0.3721, 0.5648, 0.3781], ["Ca", "4e", 0.1278, 0.7017, 0.1076], ["Zr", "4e", 0.3735, 0.197, 0.3892], ["Si", "4e", 0.097, 0.1193, 0.6697], ["Si", "4e", 0.3457, 0.6203, 0.8345], ["O", "4e", 0.1253, 0.6507, 0.8382], ["O", "4e", 0.1343, 0.5194, 0.226], ["O", "4e", 0.1625, 0.143, 0.5156], ["O", "4e", 0.1666, 0.2363, 0.7648], ["O", "4e", 0.381, 0.0245, 0.2861], ["O", "4e", 0.4126, 0.6464, 0.9859], ["O", "4e", 0.4221, 0.7285, 0.7333], ["F", "4e", 0.1331, 0.611, 0.5168], ["F", "4e", 0.3742, 0.1267, 0.9879]], "relaxed_in": "r²SCAN", "starting_structure": "a measured one from the Crystallography Open Database"}, "values": {"host_band_gap_eV": 6.73, "stable_charges": [2, 0], "further_charges_may_be_stable": true, "transition_levels": [{"charges": "+2/0", "above_valence_band_eV": 3.69, "below_conduction_band_eV": 3.04}], "formation_energy_with_fermi_level_at_valence_band_top_eV": {"+2": -6.27, "+1": -2.12, "0": 1.12}, "formation_energy_with_fermi_level_in_mid_gap_eV": 0.47, "growth_for_these_energies": {"favours_the_defect": "most", "chemical_potentials_from_elements_at_0_K_eV": {"O": -4.66}, "in_equilibrium_with": ["solid Na₂ZrSi₂O₇ from the Materials Project", "solid NaF from the Materials Project", "solid ZrSi from the Materials Project", "solid ZrSi₂ from the Materials Project", "solid Ca₄Si₂O₇F₂ from the Materials Project"]}, "opposite_growth": {"chemical_potentials_from_elements_at_0_K_eV": {"O": -1.1}, "in_equilibrium_with": ["O₂ gas at 1000 K and 1 bar"], "adds_to_formation_energy_eV": 3.56}, "capture_of_a_carrier": {"charge_before": 1, "captures": "electron", "zero_phonon_line_eV": 3.49, "relaxation_energy_eV": 1.57, "mean_phonon_energy_meV": 70, "huang_rhys_factor": 22.4, "classical_barrier_to_nonradiative_capture_eV": 0.59, "emission_peak_if_radiative_eV": 1.92, "emission_width_at_300_K_eV": 0.84}}, "ground_state": {"method": "r²SCAN", "program": "our DFT code", "energy_above_hull_meV_per_atom": 0, "magnetic_order": "none"}, "notes_on_the_results": {"notes": ["Charges from +2 to 0 were calculated, in a supercell of 120 atoms whose images lie 12.4 Å apart. There, at one mean-value k-point, away from Γ, VASP relaxed eight defect structures with PBEsol, and then, with r²SCAN, the best at each charge that the defect held. A relaxation stops, often at its first step in the second functional, once it is predicted to gain under 4 meV more in the first or 8 meV in the second, and that gain is counted. One that runs out of steps may have up to 50 meV left. The size correction (after Kumagai and Oba) uses a static permittivity of 7.4 to 13.1 by axis. Of three sites it is on the one that is lowest at a charge of +2, by 0.43 and 2.36 eV in PBEsol. Its other charges were started only there, and on another site its levels may differ. Of the seven sites that O has, only three were calculated.", "Aligned by the mean electrostatic potential, HSE06's valence-band top lies 0.81 eV below r²SCAN's, and its conduction-band bottom 0.40 eV above r²SCAN's, whose gap is 5.53 eV with the supercell's settings. Unless it is said below, a deep level stays put while those edges move, so its depth changes by that edge's shift.", "The level (+2/0) takes more than one electron at once (negative U), and there the charge +1 lies 0.45 eV higher.", "At a charge of +2, one F atom nearby moves 1.2 Å towards the site, and then has 1 Si at 1.69 Å, 1 Na at 2.28 Å and 1 Ca at 2.39 Å. At a charge of 0, its nearest Si (at first 1.59 Å away) moves about 0.15 Å inwards.", "At a charge of +1 the defect can capture an electron from the conduction-band bottom, which frees 3.49 eV. The atoms then move, by 2.6 amu^½ Å in mass-weighted distance, and give 1.57 eV to phonons, so the emission peaks at 1.92 eV. Of that relaxation, 0.45 eV is the correction for the cell's size, mostly for the ions' polarisation beyond it. The motion and its forces are only those within the cell. By the forces that set off that motion, the phonons' mean energy is 70 meV, and so the Huang–Rhys factor is 22. That makes the band 0.78 eV wide at half its height in the cold, and 0.84 eV at 300 K. The two states' parabolas cross 0.59 eV up, which is the classical barrier to capture without light. Any error in HSE06's gap passes into these energies. This capture is at the level (+1/0), 3.24 eV above the valence-band top and 3.49 eV below the conduction-band bottom. That isn't among the levels above, since the state at a charge of +1 misses being stable by 0.45 eV where it comes nearest. In that state, with one unpaired electron and 45% of the atoms' spin on one Si, its nearest Si (at first 1.59 Å away) moves about 0.1 Å outwards. Stiff modes rule the phonons' mean energy, so the Huang–Rhys factor is a lower bound. The electron is taken from its band's edge, though by this method it first traps itself in this crystal, by 1.04 eV, which would lower the zero-phonon line by as much. In our tests in GaN, this method's emission peaks were 0.15 to 0.9 eV too low.", "No run was made at a negative charge, since the search stops where PBEsol shows no level of the defect's own for more electrons, so such a state isn't ruled out.", "F₂ and O₂ are taken as no richer than at 1000 K and 1 bar, and all else is at 0 K. With the Fermi level less than 3.13 eV above the valence-band top its energy is below zero, so it would form until it had pushed the Fermi level back.", "Only the nearest neighbours are listed, so longer bonds may be left out. HSE06 often makes so wide a gap too narrow, by a few tenths of an eV or, in the widest, by over 2 eV, so levels may lie further from one edge or both than is given, and one just inside the true gap may be missed. The edges' error also passes into the formation energies of charged states, and of those with a shallow or localised carrier."]}, "run_times": {"this_property": ["Our DFT code, r²SCAN single point (60 atoms, 16 k-points): 8 s on 16 vCPUs (AMD EPYC).", "Our DFT code, HSE06 single point with band energies (60 atoms, 12 k-points, bands at 3 k-points): 5.2 min on 32 vCPUs (Intel Xeon).", "Our DFT code, r²SCAN single point with band energies (60 atoms, 36 k-points, bands at 4 k-points): 39 s on 16 vCPUs (Intel Xeon).", "Our DFT code, r²SCAN DFPT Γ-point phonons, permittivity and Born charges with their ground state (60 atoms, 16 k-points, further k-points of its own for the field's response): 7.2 min on 16 vCPUs (Intel Xeon).", "pydefect, finite-size charge corrections, 9 runs: 2 to 3 s each on 4 vCPUs (AMD EPYC), summing to 24 s.", "Its runs, timed or not, include those on the perfect crystal, and any on an element, but not those behind its hull of competing phases."]}}